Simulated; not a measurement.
{"formula": "C10H16N6O4S", "space_group": "P-1", "property": "orbital make-up of the electronic states", "method": {"name": "r²SCAN+rVV10, with Löwdin's projections of the states", "program": "our DFT code", "known_error": "In our tests on 61 crystals, our DFT code and VASP agreed within 0.05 eV on a centre and 1 point on a share nine times in ten, but another choice of orbitals often changes a share by 10 to 60% of itself, and typically moves a centre by 0.1 eV, or by 0.3 for an early metal's d and 0.7 for a metal's p."}, "notes": ["Our DFT code projects the states on free atoms' orbitals, made orthogonal by Löwdin's method, and our own script averages over energy, so counts and shares are approximate.", "A shell's centre is the mean energy of the middle 80% of its filled states, over all its element's atoms, and its marks are the means around their 10% and 90% points. Its count includes its share of the bonds, so a formally empty shell has one too.", "What a shell has below the lowest energy that is counted, as in the 2s bands of N, O and F, is left out, so its count can be short.", "Energies are from the valence-band top, and states are counted down to −12 eV. A shell may have gaps between its marks, so its centre is a mean and needn't be a level. Weight in a distant band can pull a mark far out, and the centre too.", "The shares of the highest filled and the lowest empty state are means over any states that are degenerate with them. Those within 0.3 eV can differ, since a flatter band nearby can outweigh that state.", "The rest of the states lies in shells that aren't named, such as most elements' outer s, or in no orbital, as between the atoms.", "The remaining notes are on the crystal's structure and ground state.", "In a crystal of molecules, the gap in r²SCAN+rVV10 was typically 35 to 45% narrower than by G₀W₀ in our tests."], "caution": "The crystal's structure or ground state is in some doubt; see the notes after the results.", "structure": {"cell": {"a": 6.272, "b": 7.152, "c": 15.344, "alpha": 98.71, "beta": 89.93, "gamma": 105.87}, "sites": [["C", "2i", 0.0203, 0.2698, 0.0875], ["C", "2i", 0.0427, 0.2672, 0.4998], ["C", "2i", 0.0197, 0.7906, 0.659], ["C", "2i", 0.0956, 0.4452, 0.8677], ["C", "2i", 0.1232, 0.2654, 0.4151], ["C", "2i", 0.1961, 0.3217, 0.5799], ["C", "2i", 0.187, 0.7863, 0.4911], ["C", "2i", 0.2472, 0.8426, 0.6486], ["C", "2i", 0.2775, 0.6808, 0.9794], ["C", "2i", 0.3319, 0.8405, 0.5645], ["H", "2i", 0.046, 0.2046, 0.2757], ["H", "2i", 0.0795, 0.7843, 0.2239], ["H", "2i", 0.1607, 0.1853, 0.8209], ["H", "2i", 0.1517, 0.432, 0.6283], ["H", "2i", 0.153, 0.0402, 0.0559], ["H", "2i", 0.1691, 0.492, 0.1932], ["H", "2i", 0.1842, 0.1924, 0.6117], ["H", "2i", 0.2519, 0.7846, 0.4255], ["H", "2i", 0.3004, 0.3093, 0.4063], ["H", "2i", 0.2918, 0.2208, 0.1437], ["H", "2i", 0.3685, 0.3794, 0.5633], ["H", "2i", 0.4066, 0.7152, 0.2819], ["H", "2i", 0.4723, 0.8723, 0.0803], ["H", "2i", 0.4599, 0.5072, 0.2738], ["H", "2i", 0.4536, 0.3434, 0.9529], ["H", "2i", 0.5094, 0.8843, 0.557], ["O", "2i", 0.3166, -0.004, 0.8137], ["O", "2i", 0.3673, 0.9566, 0.2816], ["O", "2i", 0.3435, 0.5735, 0.2775], ["O", "2i", 0.4692, 0.7245, 0.7634], ["N", "2i", 0.0616, 0.2744, 0.8145], ["N", "2i", 0.0444, 0.4432, 0.1426], ["N", "2i", 0.1402, 0.7955, 0.975], ["N", "2i", 0.1635, 0.1684, 0.0981], ["N", "2i", 0.2594, 0.5047, 0.9286], ["N", "2i", 0.4431, 0.7422, 0.0397], ["S", "2i", 0.429, 0.9059, 0.7424]], "relaxed_in": "r²SCAN+rVV10", "starting_structure": "a measured one from the Crystallography Open Database"}, "values": {"filled_shells": {"C 2p": {"electrons_per_atom": 2.6, "centre_eV": -4.82, "lower_mark_eV": -9.3, "upper_mark_eV": -1.0}, "H 1s": {"electrons_per_atom": 0.5, "centre_eV": -6.35, "lower_mark_eV": -9.6, "upper_mark_eV": -3.0}, "O 2p": {"electrons_per_atom": 4.9, "centre_eV": -3.55, "lower_mark_eV": -7.7, "upper_mark_eV": -1.4}, "N 2p": {"electrons_per_atom": 3.7, "centre_eV": -4.78, "lower_mark_eV": -9.3, "upper_mark_eV": -0.9}, "S 3p": {"electrons_per_atom": 1.4, "centre_eV": -6.68, "lower_mark_eV": -9.2, "upper_mark_eV": -4.5}}, "shares_within_0.3_eV_of_the_valence_band_top_percent": {"C 2p": 85, "O 2p": 9, "H 1s": 5, "N 2p": 1, "the rest": 1}, "shares_within_0.3_eV_of_the_conduction_band_bottom_percent": {"C 2p": 71, "N 2p": 16, "H 1s": 2, "O 2p": 2, "S 3p": 1, "the rest": 7}, "shares_of_the_highest_filled_state_percent": {"C 2p": 86, "O 2p": 8, "H 1s": 5, "N 2p": 1, "the rest": 1}, "shares_of_the_lowest_empty_state_percent": {"C 2p": 74, "N 2p": 9, "H 1s": 4, "O 2p": 3, "S 3p": 2, "the rest": 8}}, "ground_state": {"method": "r²SCAN+rVV10", "program": "our DFT code", "energy_above_hull_meV_per_atom": 116, "magnetic_order": "none"}, "notes_on_the_results": {"notes": ["The remaining notes are on the crystal's structure and ground state.", "The crystal's relaxation moved far from the starting structure.", "Its volume ends 6% smaller than in the measured structure from which it began. The calculation leaves out thermal and zero-point expansion."]}, "run_times": {"this_property": ["Our DFT code, r²SCAN+rVV10 single point with density of states (74 atoms, 48 k-points, 288-point k-mesh for the density of states): 8.0 min on 16 vCPUs (Intel Xeon)."]}}